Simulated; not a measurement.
{"formula": "CrPt9Al2", "space_group": "P4/mmm", "property": "Bader charges", "method": {"name": "r²SCAN, with Bader's analysis of the density", "program": "our DFT code", "known_error": "In our tests on over 100 crystals, our DFT code's and VASP's mean charges of an element differed by 0.01 e in the median, and by about 0.3 e at most, in perchlorates, where our DFT code's match a calculation with all the electrons."}, "notes": ["Sites are numbered by element in the order of the structure's list, and are given only where an element's atoms differ by 0.05 e or more.", "A Bader charge is not an oxidation state: in a salt it's usually smaller, and in an alloy it also counts how the atoms share the space.", "Our own script averages the atoms' charges, and gives any maximum of the density on a bond between two like atoms of a non-metal or metalloid to those atoms.", "Electrons between the atoms, as in an electride, count as an atom's unless the density has a maximum there.", "The values leave out spin–orbit coupling.", "The remaining notes are on the crystal's structure and ground state.", "r²SCAN puts the magnetic metals Cr, Fe and Co too low in energy beside many of their compounds, so one that has been made can seem unstable, most of all where that element is among its competing phases.", "A non-collinear magnetic order, of which none was calculated, may be lower.", "r²SCAN can give a metal moments that are too large, or that the real one lacks, and can choose the wrong order."], "values": {"mean_charges_e": {"Cr": 1.18, "Pt": -0.61, "Al": 2.17}, "charges_of_unlike_sites_e": {"Pt1": -0.42, "Pt2": -0.72, "Pt3": -0.71, "Pt4": -0.56}, "mean_basin_volumes_Å3": {"Cr": 9.5, "Pt": 17.5, "Al": 5.1}}, "structure": {"cell": {"a": 3.894, "c": 11.678}, "sites": [["Cr", "1a", 0, 0, 0], ["Pt", "1c", 0.5, 0.5, 0], ["Pt", "2e", 0, 0.5, 0.5], ["Pt", "2h", 0.5, 0.5, 0.3342], ["Pt", "4i", 0, 0.5, 0.1681], ["Al", "2g", 0, 0, 0.3339]], "relaxed_in": "r²SCAN", "starting_structure": "a calculated one from the Alexandria database"}, "ground_state": {"method": "r²SCAN", "program": "our DFT code", "energy_above_hull_meV_per_atom": 17, "magnetic_order": "antiferromagnetic"}, "run_times": {"this_property": ["Our DFT code, r²SCAN single point with Bader charges (24 atoms, 324 k-points, spin-polarised): 52 s on 16 vCPUs (AMD EPYC)."]}}